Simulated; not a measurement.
{"material": "amorphous SiO₂/largely crystalline HfO₂ with an oxide layer of 75% Li and 25% Sc", "family": "dipole layers between amorphous silica and largely crystalline hafnia", "design": {"dopant": "Li", "codopant": "Sc", "share": 25}, "added_cations_1e14_per_cm2": {"Li": 5.44, "Sc": 1.81}, "method": "Learned potentials made this structure. NEP89 quenched the two films, and PET-MAD relaxed them, and then, with every mass set to 25 u, melted the middle of the stack at 5000 K, held it at 3200 K for 4.5 ps, cooled it to 1400 K in 9 ps and then to 100 K, and relaxed it. r²SCAN at 500 eV (PAW, Γ point, dipole correction) then relaxed it for up to 12 steps, towards 0.12 eV/Å. Atoms tagged 0 stayed where the potentials put them, and those tagged 2 moved as one body. The undoped stacks' and crystalline oxides' values were calculated beforehand in the DFT code, with the same PAW files. A threshold shift is the vacuum step of a blank, which is the same stack with a layer of HfO₂, less this stack's.", "check_against_measurements": "This method missed its check: for six elements, differences between mean shifts were 0.32 V off, where 0.25 was allowed and predicting no change gives 0.44. That supports a large change's direction, and not its size. The other quantities are unchecked. No measured shift was compared for Li. Measured with Sc alone, in other stacks: −0.05 V for a whole film of its oxide, with fixed charge taken out (Adachi et al., ECS Transactions 11(4), 157, 2007).", "limits": "There is no silicon channel, gate metal or fixed charge, and the layer was put at the interface by hand. The potentials have no explicit long-range electrostatics. PET-MAD's energies favour large dipoles more than r²SCAN's do, so it probably exaggerates differences between layers. The slab's free faces can set its gap. The melt's height is fixed by an assumed volume for each oxide, which the added thickness mostly repeats.", "note": "This is one small glass. Its step scatters from glass to glass by 0.6 to 1.2 V, depending on the layer, so only the mean of many is a prediction. A state's shares are as the DFT code divides it among the atoms, and another division would give other shares.", "zero_of_the_shifts": "The blank only adds HfO₂ to HfO₂, which should shift nothing, yet its vacuum step lies 0.26 ± 0.05 V from that of the stack with no layer, for an unknown cause. So the zero of these shifts is unsure by about that much, and those from the blank were mostly more negative than the measured ones.", "threshold_shift_of_all_cells_V": {"mean": -0.676, "standard_error": 0.066, "cells": 127, "mean_from_the_stack_with_no_layer": -0.414}, "r2SCAN": {"vacuum_step_hafnia_less_silica_eV": 0.205, "slab_gap_eV": 3.024, "highest_filled_state_shares": {"O": 0.94, "Si": 0.02, "Hf": 0.02, "Li": 0.01, "Sc": 0.01}, "lowest_empty_state_shares": {"O": 0.54, "Si": 0.46, "Hf": 0.0, "Li": 0.0, "Sc": 0.0}, "threshold_shift_V": -1.849, "largest_force_left_eV_per_angstrom": 0.098, "dopants": {"Li": {"effective_coordination_number": 2.99, "oxygen_bond_angstrom": 1.965, "share_of_its_oxygens_on_Si": 0.5, "share_of_its_oxygens_on_Hf": 0.62}, "Sc": {"effective_coordination_number": 3.98, "oxygen_bond_angstrom": 2.017, "share_of_its_oxygens_on_Si": 0.56, "share_of_its_oxygens_on_Hf": 0.56}}, "Si_O_Si_bridges": 42, "oxygens_on_one_Si": 11, "O_O_bonds": 0}, "structure_from_the_learned_potentials": {"cell_angstrom": [10.5, 10.5, 28.0], "elements": "O Si Si O O Si Si O O Si O O Si O O O O O Si O O O O O O O O O Si O O Si O O O Si Si O O O Si O O O Si O O Si O O Si Si Si O Si O O O O Si O O Si Si Si O Si Si O O O O O O Hf O Hf Hf O O O O Hf Hf O Hf O O O O O O Hf Hf O O Hf Hf O O Hf O O Hf Hf O O O O Hf Hf O O Hf O O Hf O O O O O Hf O O Hf O Hf O Hf O O O O Hf O O O Hf O O O O Hf Li Sc Li Li Li Li O O O O Li O Sc O", "tags": "01110100000101101000111101010101000000001111011110100011100101011101100111221122212122111222121122112212222111121121112212121211122222121122112111111111111111", "positions_angstrom": [[0.079, 10.281, 7.791], [8.2, 2.593, 11.805], [6.829, 6.377, 9.999], [0.89, 3.87, 9.974], [1.404, 2.57, 7.587], [6.86, 3.398, 9.254], [5.028, 10.358, 7.155], [2.867, 2.865, 5.477], [10.083, 4.404, 7.811], [9.795, 4.608, 6.199], [2.537, 8.238, 8.559], [7.31, 1.443, 12.466], [1.362, 2.436, 5.966], [9.081, 8.922, 12.009], [4.473, 1.475, 12.252], [9.0, 10.304, 5.632], [6.286, 7.599, 9.019], [5.268, 10.115, 8.734], [1.043, 3.939, 8.387], [8.203, 4.44, 5.848], [8.788, 9.138, 9.328], [5.833, 6.282, 11.276], [1.597, 1.883, 11.476], [0.704, 8.32, 10.54], [4.459, 1.349, 6.852], [0.701, 10.196, 12.352], [0.972, 0.906, 5.575], [4.302, 8.293, 10.538], [0.024, 10.211, 6.154], [1.246, 4.359, 12.606], [4.045, 9.175, 6.622], [4.655, 2.902, 11.472], [6.815, 3.069, 7.631], [0.403, 8.743, 5.632], [2.076, 5.134, 7.992], [9.358, 0.05, 8.843], [3.682, 5.298, 8.214], [0.218, 3.483, 5.439], [10.279, 6.094, 5.749], [7.656, 1.917, 5.512], [4.27, 6.692, 11.011], [0.655, 7.525, 13.07], [8.211, 6.978, 10.583], [3.283, 3.56, 10.896], [0.621, 7.326, 6.372], [3.879, 5.751, 9.738], [8.174, 3.859, 12.795], [5.58, 8.883, 9.752], [6.713, 9.328, 10.871], [2.228, 7.192, 6.162], [0.187, 8.681, 12.144], [4.264, 2.882, 6.323], [7.805, 0.562, 6.377], [8.265, 0.832, 7.922], [0.263, 1.04, 11.56], [5.576, 2.886, 10.093], [6.97, 5.019, 9.195], [6.435, 10.212, 6.373], [4.238, 3.925, 7.58], [7.184, 9.293, 15.009], [4.31, 6.599, 7.46], [5.998, 9.57, 14.009], [3.308, 7.849, 7.171], [1.743, 3.5, 11.333], [1.046, 8.168, 9.051], [10.068, 0.733, 10.102], [7.058, 3.302, 6.06], [8.178, 8.591, 10.742], [3.326, 6.556, 12.242], [5.545, 3.432, 5.444], [0.199, 7.421, 7.957], [9.718, 2.027, 12.29], [6.94, 7.382, 18.328], [9.497, 8.942, 16.984], [4.208, 3.776, 21.036], [0.326, 3.779, 22.51], [5.571, 9.015, 18.384], [3.207, 7.03, 17.057], [5.624, 5.531, 20.553], [3.094, 5.526, 20.747], [2.768, 0.275, 22.558], [7.091, 3.84, 18.682], [6.872, 2.025, 22.136], [0.455, 5.671, 18.447], [8.345, 5.526, 20.748], [6.873, 9.025, 22.136], [6.351, 2.778, 14.841], [4.373, 0.261, 18.85], [1.624, 7.454, 18.247], [8.017, 7.274, 22.56], [5.577, 3.779, 22.508], [5.621, 2.029, 20.55], [3.485, 3.73, 17.025], [1.623, 9.024, 22.137], [9.547, 3.117, 15.409], [9.631, 7.225, 18.922], [1.623, 5.525, 22.138], [4.21, 7.276, 21.037], [4.627, 5.543, 16.884], [3.272, 3.555, 15.033], [1.623, 2.025, 22.136], [0.327, 0.279, 22.509], [8.25, 0.079, 15.129], [9.46, 3.776, 21.036], [9.459, 7.278, 21.036], [0.326, 7.28, 22.512], [0.372, 2.03, 20.552], [4.806, 2.074, 16.947], [9.697, 0.268, 18.871], [8.387, 7.176, 16.871], [5.939, 5.544, 18.408], [3.095, 9.025, 20.748], [5.07, 3.807, 12.732], [8.629, 3.909, 17.105], [8.018, 0.275, 22.558], [2.118, 5.109, 17.524], [8.323, 0.124, 17.352], [4.526, 3.777, 18.897], [2.768, 7.273, 22.56], [3.094, 2.028, 20.747], [6.905, 0.19, 18.757], [8.344, 9.027, 20.748], [4.558, 2.271, 14.228], [2.769, 3.775, 22.561], [9.834, 5.726, 16.762], [9.458, 0.277, 21.035], [7.771, 2.018, 17.103], [6.057, 2.105, 18.512], [7.316, 5.398, 16.751], [4.208, 0.277, 21.035], [5.576, 0.28, 22.509], [0.374, 5.53, 20.553], [8.345, 2.027, 20.746], [5.576, 7.279, 22.511], [0.352, 9.02, 18.462], [0.373, 9.029, 20.552], [2.104, 2.249, 17.262], [4.095, 8.936, 16.886], [6.873, 5.525, 22.137], [5.623, 9.029, 20.553], [4.466, 7.253, 18.906], [6.74, 9.381, 16.651], [8.019, 3.775, 22.56], [3.298, 0.522, 17.035], [6.016, 0.122, 12.423], [2.003, 6.13, 13.553], [0.825, 1.711, 18.702], [9.972, 3.937, 13.403], [0.95, 2.683, 15.747], [6.558, 4.434, 13.558], [9.875, 3.904, 18.717], [8.104, 2.842, 10.174], [3.609, 0.623, 15.063], [2.633, 6.932, 15.216], [4.308, 9.375, 14.775], [7.885, 7.826, 15.039], [8.047, 2.004, 14.442], [1.613, 10.226, 17.652]]}, "structure_after_r2SCAN": {"cell_angstrom": [10.5, 10.5, 28.0], "elements": "O Si Si O O Si Si O O Si O O Si O O O O O Si O O O O O O O O O Si O O Si O O O Si Si O O O Si O O O Si O O Si O O Si Si Si O Si O O O O Si O O Si Si Si O Si Si O O O O O O Hf O Hf Hf O O O O Hf Hf O Hf O O O O O O Hf Hf O O Hf Hf O O Hf O O Hf Hf O O O O Hf Hf O O Hf O O Hf O O O O O Hf O O Hf O Hf O Hf O O O O Hf O O O Hf O O O O Hf Li Sc Li Li Li Li O O O O Li O Sc O", "tags": "01110100000101101000111101010101000000001111011110100011100101011101100111221122212122111222121122112212222111121121112212121211122222121122112111111111111111", "positions_angstrom": [[0.079, 10.281, 7.791], [8.259, 2.601, 11.674], [6.884, 6.391, 9.97], [0.841, 3.817, 9.958], [1.404, 2.57, 7.587], [6.927, 3.424, 9.223], [5.028, 10.358, 7.155], [2.867, 2.865, 5.477], [10.083, 4.404, 7.811], [9.795, 4.608, 6.199], [2.537, 8.238, 8.559], [7.322, 1.484, 12.303], [1.362, 2.436, 5.966], [9.091, 8.946, 12.006], [4.511, 1.535, 12.158], [9.0, 10.304, 5.632], [6.328, 7.601, 8.982], [5.268, 10.115, 8.734], [1.043, 3.939, 8.387], [8.203, 4.44, 5.848], [8.792, 9.135, 9.311], [5.874, 6.292, 11.234], [1.622, 1.821, 11.463], [0.705, 8.285, 10.553], [4.459, 1.349, 6.852], [0.732, 10.143, 12.367], [0.972, 0.906, 5.575], [4.333, 8.281, 10.495], [0.024, 10.211, 6.154], [1.299, 4.303, 12.537], [4.045, 9.175, 6.622], [4.647, 2.94, 11.355], [6.815, 3.069, 7.631], [0.403, 8.743, 5.632], [2.076, 5.134, 7.992], [9.358, 0.05, 8.843], [3.682, 5.298, 8.214], [0.218, 3.483, 5.439], [10.279, 6.094, 5.749], [7.656, 1.917, 5.512], [4.308, 6.691, 10.985], [0.626, 7.419, 13.025], [8.253, 6.992, 10.572], [3.254, 3.47, 10.691], [0.621, 7.326, 6.372], [3.906, 5.73, 9.731], [8.206, 3.924, 12.57], [5.614, 8.875, 9.729], [6.735, 9.331, 10.84], [2.228, 7.192, 6.162], [0.185, 8.632, 12.163], [4.264, 2.882, 6.323], [7.805, 0.562, 6.377], [8.265, 0.832, 7.922], [0.284, 0.985, 11.571], [5.633, 2.94, 10.038], [7.059, 5.042, 9.16], [6.435, 10.212, 6.373], [4.238, 3.925, 7.58], [7.191, 9.339, 14.737], [4.31, 6.599, 7.46], [5.959, 9.597, 13.793], [3.308, 7.849, 7.171], [1.755, 3.433, 11.268], [1.062, 8.107, 9.076], [10.1, 0.692, 10.106], [7.058, 3.302, 6.06], [8.202, 8.602, 10.738], [3.326, 6.57, 12.181], [5.545, 3.432, 5.444], [0.199, 7.421, 7.957], [9.738, 2.006, 12.257], [6.964, 7.472, 18.051], [9.518, 9.035, 16.679], [4.247, 3.886, 20.734], [0.365, 3.889, 22.208], [5.615, 9.116, 18.098], [3.24, 7.15, 16.841], [5.662, 5.641, 20.251], [3.133, 5.636, 20.446], [2.807, 0.385, 22.256], [7.11, 3.906, 18.37], [6.911, 2.135, 21.834], [0.456, 5.792, 18.159], [8.384, 5.637, 20.446], [6.912, 9.135, 21.834], [6.38, 2.943, 14.581], [4.416, 0.414, 18.54], [1.641, 7.556, 18.006], [8.056, 7.385, 22.258], [5.616, 3.889, 22.206], [5.66, 2.139, 20.249], [3.459, 3.842, 16.808], [1.662, 9.134, 21.836], [9.604, 3.218, 15.156], [9.638, 7.339, 18.615], [1.661, 5.635, 21.837], [4.248, 7.386, 20.735], [4.628, 5.633, 16.622], [3.187, 3.707, 14.802], [1.661, 2.135, 21.834], [0.366, 0.389, 22.208], [8.247, 0.132, 14.844], [9.499, 3.886, 20.734], [9.498, 7.388, 20.734], [0.365, 7.391, 22.21], [0.411, 2.14, 20.251], [4.809, 2.204, 16.576], [9.73, 0.386, 18.554], [8.398, 7.277, 16.581], [5.971, 5.636, 18.112], [3.134, 9.135, 20.446], [4.97, 3.928, 12.572], [8.65, 4.011, 16.834], [8.057, 0.385, 22.257], [2.113, 5.235, 17.244], [8.351, 0.215, 17.052], [4.551, 3.852, 18.602], [2.806, 7.383, 22.259], [3.133, 2.138, 20.445], [6.933, 0.299, 18.447], [8.383, 9.137, 20.446], [4.548, 2.405, 14.112], [2.807, 3.885, 22.26], [9.848, 5.824, 16.464], [9.497, 0.387, 20.733], [7.79, 2.103, 16.739], [6.052, 2.186, 18.191], [7.332, 5.496, 16.472], [4.247, 0.387, 20.733], [5.615, 0.39, 22.207], [0.412, 5.641, 20.252], [8.384, 2.137, 20.444], [5.615, 7.389, 22.21], [0.365, 9.127, 18.158], [0.412, 9.139, 20.25], [2.108, 2.344, 17.027], [4.136, 9.052, 16.634], [6.912, 5.635, 21.836], [5.662, 9.139, 20.251], [4.504, 7.355, 18.619], [6.794, 9.421, 16.382], [8.057, 3.885, 22.259], [3.295, 0.604, 16.759], [5.985, 0.209, 12.285], [2.057, 6.069, 13.51], [0.747, 1.879, 18.377], [9.97, 4.019, 13.283], [1.055, 2.804, 15.419], [6.562, 4.503, 13.315], [9.899, 4.001, 18.426], [8.198, 2.811, 10.038], [3.58, 0.711, 14.798], [2.695, 7.111, 14.999], [4.233, 9.422, 14.502], [7.91, 7.884, 14.728], [8.06, 2.089, 14.292], [1.608, 10.274, 17.256]]}, "run_times": ["melt and quench of 2 cells with the learned potential PET-MAD, 64 runs (158 atoms): 2,094 to 6,253 s each on 4 vCPUs (AMD EPYC, Intel Xeon).", "r²SCAN relaxation, 127 runs (158 atoms): 86 to 1,004 s each on 16 vCPUs (AMD EPYC, Intel Xeon).", "HSE06 single point, 4 runs (158 atoms): 359 to 595 s each on 16 vCPUs (AMD EPYC, Intel Xeon)."]}